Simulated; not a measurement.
{"formula": "ScZr3Fe", "space_group": "Pnma", "property": "relaxed structure and formation energy", "method": {"name": "r²SCAN", "program": "dft", "known_error": "On magnetic metals in our tests, it missed measured formation enthalpies by 0.08 eV per atom and volumes by 2% on average. Its competing phases and elements may have used any of our builds. Put on one zero, their energies agreed within 0.13 meV per atom in nine of ten, but about one magnetic run in fifty ended in another state."}, "notes": ["A learned potential took the relaxation's first steps, and DFT finished it. No distortion of lower symmetry was looked for, except any that an order of spins or orbitals brings, so the crystal may be unstable against one.", "The hull is built from a list of measured and predicted phases of these elements, in the same method. Most of those were relaxed by a learned potential and then loosely by DFT, which in a few left the potential's cell as it was.", "In our tests the cohesive energies of 22 transition metals missed by 0.4 eV per atom on average, and a compound carries its elements' errors in proportion.", "The states at the Fermi level are averaged over about 0.1 eV.", "A label such as Zr1 counts that element's sites, in the structure's order.", "The formation energy is relative to hcp Sc (ferromagnetic in r²SCAN, unlike the real metal; the moments lower that metal by about 40 meV per Sc atom), ω-Zr (lower in r²SCAN than its usual form) and ferromagnetic bcc Fe.", "Our list of phases has no other structure of this formula, so none was compared.", "r²SCAN puts the magnetic metals Cr, Fe and Co too low in energy beside many of their compounds, so one that has been made can seem unstable, most of all where that element is among its competing phases. In our tests, the formation energies of CoSb, Co₂P, Zr₂Co, HfCo₂, FeGe, FeSi and Cr₃Si lay about 0.1 to 0.2 eV per atom above measured ones, but those of Pt's alloys with Cr or Fe (CrPt₃, FePt, FePt₃ and Fe₃Pt) lay about as far below.", "r²SCAN can give a metal moments that are too large, or that the real one lacks, and can choose the wrong order."], "structure": {"cell": {"a": 10.549, "b": 3.246, "c": 12.478}, "sites": [["Sc", "4c", 0.1881, 0.25, 0.0109], ["Zr", "4c", 0.0411, 0.25, 0.6028], ["Zr", "4c", 0.2826, 0.25, 0.7559], ["Zr", "4c", 0.4683, 0.25, 0.3219], ["Fe", "4c", 0.1515, 0.25, 0.408]], "relaxed_in": "r²SCAN", "before_relaxation": {"source": "a calculated one from the Alexandria database", "space_group": "Pnma", "cell": {"a": 10.503, "b": 3.214, "c": 12.543}, "sites": [["Sc", "4c", 0.1843, 0.25, 0.0089], ["Zr", "4c", 0.0426, 0.25, 0.6018], ["Zr", "4c", 0.2842, 0.25, 0.7556], ["Zr", "4c", 0.4676, 0.25, 0.319], ["Fe", "4c", 0.1522, 0.25, 0.4089]]}}, "values": {"formation_energy_eV_per_atom": 0.056, "energy_above_hull_meV_per_atom": 132, "cohesive_energy_eV_per_atom": 5.1, "band_gap_eV": 0.0, "states_at_fermi_level_per_eV_per_atom": 0.89, "unenhanced_sommerfeld_coefficient_mJ_per_K2_per_mol_of_atoms": 2.09, "density_g_per_cm3": 5.82, "volume_Å3_per_atom": 21.36, "magnetic_order": "antiferromagnetic", "kind_of_order_is_decided_in_this_method": true, "net_moment_μB_per_formula_unit": 0.0, "dimensions_of_bonding": 3, "is_polar": false, "nearest_neighbours_Å": {"Zr–Fe": 2.59, "Sc–Fe": 2.67, "Sc–Zr": 3.12}, "neighbours": {"Sc": "2 Fe at 2.67 Å (75° apart), 8 Zr at 3.12 to 3.48 Å and 2 Sc at 3.25 Å", "Zr1": "3 Fe (2 at 2.60 and 1 at 2.70 Å), 8 Zr (2 at 3.16, 3 at 3.18 and 3 at 3.25 Å) and 2 Sc at 3.48 Å", "Zr2": "2 Fe at 2.59 Å (78° apart), 8 Zr at 3.18 to 3.25 Å and 3 Sc (1 at 3.33 and 2 at 3.48 Å)", "Zr3": "3 Sc (1 at 3.12 and 2 at 3.30 Å) and 8 Zr at 3.18 to 3.25 Å", "Fe": "5 Zr (2 at 2.59, 2 at 2.60 and 1 at 2.70 Å) and 2 Sc at 2.67 Å"}, "shortest_distances_of_other_pairs_Å": {"Fe–Fe": 3.25}, "lowest_mixture_of_other_formulas": [{"formula": "ScZr8", "space_group": "P6/mmm", "share_of_atoms": 0.619, "formation_energy_eV_per_atom": -0.02, "structure_is_by_analogy": true}, {"formula": "ScZrFe4", "space_group": "F-43m", "share_of_atoms": 0.3, "formation_energy_eV_per_atom": -0.211, "structure_is_from": "the Materials Project"}, {"formula": "Sc", "share_of_atoms": 0.081}], "energy_above_that_mixture_meV_per_atom": 132}, "run_times": {"relaxation_and_ground_state": ["The learned potential PET-OMat, first guess at the structure, which DFT may not use (20 atoms): 10 s on 4 vCPUs (AMD EPYC).", "r²SCAN single point, 2 runs (20 atoms): 37 s (24 k-points, spin-polarised) and 50 s (108 k-points, light settings) on 4 vCPUs (Intel Xeon).", "r²SCAN single point, 17 runs (spin-polarised): from 15 s (20 atoms, 108 k-points, light settings) to 2.0 min (40 atoms, 54 k-points, light settings) on 16 vCPUs, summing to 17 min.", "r²SCAN relaxation, 2 runs (20 atoms, 108 k-points, spin-polarised): 78 s (6 steps) and 2.2 min (5 steps) on 16 vCPUs (Intel Xeon).", "r²SCAN single point (20 atoms, 64 k-points, spin-polarised, light settings): 60 s on 16 vCPUs (Intel Xeon).", "r²SCAN single point with band energies (20 atoms, 216 k-points, bands at 132 k-points, spin-polarised): 4.0 min on 16 vCPUs (Intel Xeon).", "Together these used 7.0 vCPU-hours."]}}